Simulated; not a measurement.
{"formula": "Ba2PdPtIn4", "space_group": "Amm2", "property": "orbital make-up of the electronic states", "method": {"name": "r²SCAN, with Löwdin's projections of the states", "program": "our DFT code", "known_error": "In our tests on 61 crystals, our DFT code and VASP agreed within 0.05 eV on a centre and 1 point on a share nine times in ten, but another choice of orbitals often changes a share by 10 to 60% of itself, and typically moves a centre by 0.1 eV, or by 0.3 for an early metal's d and 0.7 for a metal's p."}, "notes": ["Our DFT code projects the states on free atoms' orbitals, made orthogonal by Löwdin's method, and our own script averages over energy, so counts and shares are approximate.", "A shell's centre is the mean energy of the middle 80% of its filled states, over all its element's atoms, and its marks are the means around their 10% and 90% points. Its count includes its share of the bonds, so a formally empty shell has one too.", "Energies are from the Fermi level, and states are counted down to −12 eV, or −17 for Ba 5p, In 5s and In 5p. A shell may have gaps between its marks, so its centre is a mean and needn't be a level. Weight in a distant band can pull a mark far out, and the centre too.", "Densities of states are of both spins, and are converged to about 5%, except beside narrow peaks and in dips. Those at the Fermi level are averaged over about 0.1 eV, so beside a steep edge they take in its tail.", "The rest of the states lies in shells that aren't named, such as most elements' outer s, or in no orbital, as between the atoms. Most metals' empty p shells aren't projected on, so their neighbours' counts and shares take in part of that weight.", "The empty d shell of Ba is projected on for the shares, and not for the counts.", "The d shell of Ba is wide enough to take in part of the neighbours' states, so its weight at the Fermi level can be too high.", "These states are calculated without spin–orbit coupling, which would split Ba 5p, In 5p and Pt 5d."], "values": {"filled_shells": {"Ba 5p": {"electrons_per_atom": 5.9, "centre_eV": -13.96, "lower_mark_eV": -14.2, "upper_mark_eV": -13.5}, "Pd 4d": {"electrons_per_atom": 9.4, "centre_eV": -3.13, "lower_mark_eV": -4.1, "upper_mark_eV": -2.2}, "Pt 5d": {"electrons_per_atom": 9.2, "centre_eV": -3.16, "lower_mark_eV": -4.4, "upper_mark_eV": -1.9}, "In 5s": {"electrons_per_atom": 1.3, "centre_eV": -5.5, "lower_mark_eV": -7.9, "upper_mark_eV": -1.5}, "In 5p": {"electrons_per_atom": 2.3, "centre_eV": -2.59, "lower_mark_eV": -7.3, "upper_mark_eV": -0.4}}, "states_at_the_fermi_level_per_eV_per_atom": 0.41, "mean_states_per_eV_per_atom_in_ranges_from_the_fermi_level": {"−1.5 to 0 eV": 0.47, "−0.3 to 0 eV": 0.4, "0 to 0.3 eV": 0.5, "0 to 1.5 eV": 0.45}, "shares_at_the_fermi_level_percent": {"In 5p": 54, "Ba 5d": 22, "In 5s": 7, "Pt 5d": 6, "Pd 4d": 5, "the rest": 7}, "states_at_the_fermi_level_per_eV_per_atom_of_its_element": {"Ba 5d": 0.36, "Pd 4d": 0.15, "Pt 5d": 0.2, "In 5s": 0.054, "In 5p": 0.44}}, "structure": {"cell": {"a": 8.077, "b": 4.546, "c": 11.853}, "sites": [["Ba", "2a", 0, 0, 0], ["Ba", "2b", 0.5, 0, 0.0973], ["Pd", "2a", 0, 0, 0.2722], ["Pt", "2b", 0.5, 0, 0.8229], ["In", "4c", 0.1933, 0, 0.7152], ["In", "4c", 0.3075, 0, 0.3804]], "relaxed_in": "r²SCAN", "starting_structure": "a calculated one from the Open Quantum Materials Database"}, "ground_state": {"method": "r²SCAN", "program": "our DFT code", "energy_above_hull_meV_per_atom": 3, "magnetic_order": "none"}, "notes_on_the_results": {"notes": ["Within 1.5 eV of the Fermi level the density of states, per eV and atom and averaged over about 0.1 eV, is highest (0.56) at −0.90 eV. Within 1.5 eV of the Fermi level it is lowest (0.35) at +0.90 eV."]}, "run_times": {"this_property": ["Our DFT code, r²SCAN single point with density of states, 2 runs (8 atoms, 405 k-points, 2,048-point k-mesh for the density of states): 63 to 66 s each on 16 vCPUs (AMD EPYC).", "Of these, the runs added for the analysis of the shells (methods run: r²SCAN) used 17 vCPU-minutes.", "Of these, the runs added for the analysis of the Fermi level (methods run: r²SCAN) used 18 vCPU-minutes.", "A calculation may also rest on runs that weren't added for it."]}}